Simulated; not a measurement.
{"material": "amorphous SiO₂/largely crystalline HfO₂ with an oxide layer of 50% Ba and 50% Te", "family": "dipole layers between amorphous silica and largely crystalline hafnia", "design": {"dopant": "Te", "codopant": "Ba", "share": 50}, "added_cations_1e14_per_cm2": {"Ba": 3.63, "Te": 3.63}, "method": "Learned potentials made this structure. NEP89 quenched the two films, and PET-MAD relaxed them, and then, with every mass set to 25 u, melted the middle of the stack at 5000 K, held it at 3200 K for 4.5 ps, cooled it to 1400 K in 9 ps and then to 100 K, and relaxed it. r²SCAN at 500 eV (PAW, Γ point, dipole correction) then relaxed it for up to 12 steps, towards 0.12 eV/Å. Atoms tagged 0 stayed where the potentials put them, and those tagged 2 moved as one body. The undoped stacks' and crystalline oxides' values were calculated beforehand in the DFT code, with the same PAW files. A threshold shift is the vacuum step of a blank, which is the same stack with a layer of HfO₂, less this stack's.", "check_against_measurements": "This method missed its check: for six elements, differences between mean shifts were 0.32 V off, where 0.25 was allowed and predicting no change gives 0.44. That supports a large change's direction, and not its size. The other quantities are unchecked. No measured shift was compared for Ba. No measured shift was compared for Te.", "limits": "There is no silicon channel, gate metal or fixed charge, and the layer was put at the interface by hand. The potentials have no explicit long-range electrostatics. PET-MAD's energies favour large dipoles more than r²SCAN's do, so it probably exaggerates differences between layers. The slab's free faces can set its gap. The melt's height is fixed by an assumed volume for each oxide, which the added thickness mostly repeats.", "note": "This is one small glass. Its step scatters from glass to glass by 0.6 to 1.2 V, depending on the layer, so only the mean of many is a prediction. A state's shares are as the DFT code divides it among the atoms, and another division would give other shares.", "zero_of_the_shifts": "The blank only adds HfO₂ to HfO₂, which should shift nothing, yet its vacuum step lies 0.26 ± 0.05 V from that of the stack with no layer, for an unknown cause. So the zero of these shifts is unsure by about that much, and those from the blank were mostly more negative than the measured ones.", "threshold_shift_of_all_cells_V": {"mean": -1.042, "standard_error": 0.08, "cells": 127, "mean_from_the_stack_with_no_layer": -0.766}, "r2SCAN": {"vacuum_step_hafnia_less_silica_eV": -0.344, "slab_gap_eV": 3.322, "highest_filled_state_shares": {"O": 0.95, "Si": 0.0, "Hf": 0.04, "Te": 0.0, "Ba": 0.0}, "lowest_empty_state_shares": {"O": 0.46, "Si": 0.01, "Hf": 0.03, "Te": 0.49, "Ba": 0.01}, "threshold_shift_V": -1.283, "largest_force_left_eV_per_angstrom": 0.287, "dopants": {"Ba": {"effective_coordination_number": 6.04, "oxygen_bond_angstrom": 2.758, "share_of_its_oxygens_on_Si": 0.27, "share_of_its_oxygens_on_Hf": 0.62}, "Te": {"effective_coordination_number": 2.96, "oxygen_bond_angstrom": 1.89, "share_of_its_oxygens_on_Si": 0.09, "share_of_its_oxygens_on_Hf": 0.64}}, "Si_O_Si_bridges": 46, "oxygens_on_one_Si": 4, "O_O_bonds": 0}, "structure_from_the_learned_potentials": {"cell_angstrom": [10.5, 10.5, 30.0], "elements": "O O O Si O Si Si Si O O O O O O Si O Si Si O O O O O O Si O Si O O Si Si Si O Si O O O Si Si O O O O O O O O Si O O O Si O Si O O O O O O Si O Si O Si O Si O Si O Si O O O O O O O Hf O O O O O O Hf Hf Hf O Hf O Hf O O Hf O O O O O O O O O O Hf O O Hf O O O O Hf O Hf Hf O O O O Hf O Hf O O Hf O O O Hf Hf O O Hf Hf Hf Hf O Hf Hf O O Hf O Te O O O O Ba Te O O Te O Ba Te Ba Ba O O O O", "tags": "10100011111111100111100011000101010111110011101110101110000000100111000011211211212212221111122212121121122211221111222221211221111121222221222111111111111111111111", "positions_angstrom": [[7.561, 6.285, 10.463], [4.009, 0.845, 5.841], [1.019, 1.104, 11.756], [4.506, 9.771, 5.956], [3.148, 3.468, 6.308], [2.521, 4.906, 6.905], [3.71, 5.026, 9.817], [9.15, 2.965, 9.308], [5.619, 7.788, 11.474], [9.875, 5.29, 11.448], [7.034, 1.995, 12.731], [9.911, 9.495, 13.094], [1.329, 6.698, 12.272], [8.598, 7.217, 12.648], [5.454, 1.648, 12.376], [4.399, 2.02, 8.201], [7.486, 9.611, 6.147], [4.069, 2.067, 9.846], [2.149, 2.157, 15.869], [3.175, 0.827, 10.49], [7.566, 9.512, 11.918], [7.993, 0.663, 6.006], [10.472, 0.589, 6.391], [8.596, 8.468, 5.733], [6.05, 9.392, 11.423], [5.276, 5.236, 10.211], [9.773, 7.464, 6.289], [3.448, 8.718, 5.245], [9.188, 4.302, 8.418], [2.333, 0.113, 11.695], [3.411, 1.947, 6.904], [8.403, 5.866, 11.773], [0.634, 7.739, 5.4], [0.449, 2.607, 11.577], [2.069, 1.305, 7.562], [2.469, 8.986, 11.447], [0.283, 5.141, 14.135], [8.997, 8.746, 12.065], [0.57, 5.286, 12.591], [8.026, 3.054, 10.46], [2.666, 6.396, 6.197], [0.243, 10.16, 8.786], [9.483, 8.589, 10.492], [3.315, 3.491, 10.178], [1.355, 3.849, 12.159], [9.349, 5.873, 6.216], [5.85, 9.838, 9.879], [2.046, 7.446, 11.035], [1.237, 7.7, 9.683], [8.902, 1.745, 8.284], [5.392, 2.037, 10.768], [9.834, 4.478, 6.93], [3.121, 6.3, 10.635], [8.043, 3.059, 12.085], [0.094, 2.792, 10.025], [1.863, 9.152, 7.085], [10.144, 7.732, 7.866], [6.03, 9.548, 5.374], [9.42, 3.087, 6.125], [0.948, 4.583, 7.079], [9.185, 1.55, 6.684], [3.348, 5.159, 8.262], [6.002, 6.676, 10.29], [7.209, 9.273, 7.71], [2.166, 7.961, 5.971], [5.25, 10.451, 12.375], [10.47, 8.581, 9.21], [7.714, 4.604, 12.587], [1.078, 0.036, 7.446], [4.611, 9.432, 7.554], [5.838, 8.989, 8.508], [5.655, 7.423, 8.897], [8.512, 1.021, 20.462], [5.641, 6.239, 18.917], [1.775, 4.212, 24.703], [8.793, 0.779, 17.368], [3.547, 10.068, 20.018], [4.214, 0.702, 24.753], [4.924, 6.634, 16.874], [8.057, 2.944, 15.907], [1.81, 2.465, 22.746], [0.755, 4.259, 21.152], [1.774, 0.712, 24.699], [7.026, 7.706, 24.704], [0.725, 0.496, 20.889], [5.651, 4.206, 23.23], [0.403, 4.208, 23.227], [8.32, 5.955, 24.327], [2.031, 9.859, 16.071], [7.111, 2.448, 20.683], [5.881, 7.702, 21.129], [4.977, 4.174, 18.765], [9.9, 2.81, 18.73], [4.216, 4.204, 24.754], [5.651, 0.704, 23.231], [9.464, 0.707, 24.755], [6.276, 9.984, 15.705], [1.812, 9.456, 22.745], [6.386, 9.468, 19.13], [9.467, 4.206, 24.753], [8.374, 7.642, 20.644], [2.459, 0.114, 13.352], [9.783, 2.459, 22.937], [9.289, 9.47, 19.268], [7.01, 7.216, 16.484], [8.318, 9.454, 24.329], [9.788, 9.46, 22.94], [4.534, 2.454, 22.94], [7.612, 9.58, 20.593], [0.548, 7.639, 21.056], [7.061, 5.957, 22.744], [9.786, 5.957, 22.934], [3.854, 2.583, 18.19], [9.865, 4.423, 19.726], [10.382, 7.372, 17.022], [7.126, 6.076, 20.497], [8.316, 2.456, 24.33], [4.536, 9.453, 22.937], [7.062, 9.451, 22.746], [7.026, 4.208, 24.7], [1.776, 7.705, 24.697], [1.824, 7.795, 16.873], [1.812, 5.953, 22.741], [4.706, 8.497, 19.586], [3.332, 4.692, 19.794], [4.536, 5.954, 22.937], [0.4, 0.71, 23.23], [5.954, 0.855, 21.141], [0.734, 5.868, 19.117], [5.754, 4.11, 20.838], [9.938, 7.562, 19.089], [10.086, 0.853, 19.106], [9.468, 7.705, 24.75], [1.507, 1.018, 18.326], [0.403, 7.706, 23.225], [5.654, 7.704, 23.23], [3.067, 5.954, 24.326], [3.066, 2.456, 24.328], [4.216, 7.704, 24.754], [2.049, 5.901, 20.636], [3.068, 9.453, 24.328], [7.06, 2.455, 22.747], [7.023, 0.705, 24.7], [1.821, 9.248, 20.575], [3.155, 7.577, 20.637], [7.197, 1.705, 16.962], [5.013, 7.491, 14.921], [1.304, 8.619, 18.727], [5.158, 4.661, 16.83], [4.447, 2.369, 13.334], [10.361, 0.797, 14.676], [3.284, 9.381, 14.615], [3.943, 8.215, 17.731], [8.276, 4.248, 20.903], [6.752, 8.369, 14.983], [9.57, 2.59, 12.513], [9.001, 5.397, 15.937], [3.0, 1.145, 17.175], [2.986, 2.095, 20.609], [3.147, 4.154, 14.645], [6.74, 2.826, 18.648], [2.239, 7.855, 14.675], [8.615, 5.874, 18.896], [2.928, 6.165, 16.618]]}, "structure_after_r2SCAN": {"cell_angstrom": [10.5, 10.5, 30.0], "elements": "O O O Si O Si Si Si O O O O O O Si O Si Si O O O O O O Si O Si O O Si Si Si O Si O O O Si Si O O O O O O O O Si O O O Si O Si O O O O O O Si O Si O Si O Si O Si O Si O O O O O O O Hf O O O O O O Hf Hf Hf O Hf O Hf O O Hf O O O O O O O O O O Hf O O Hf O O O O Hf O Hf Hf O O O O Hf O Hf O O Hf O O O Hf Hf O O Hf Hf Hf Hf O Hf Hf O O Hf O Te O O O O Ba Te O O Te O Ba Te Ba Ba O O O O", "tags": "10100011111111100111100011000101010111110011101110101110000000100111000011211211212212221111122212121121122211221111222221211221111121222221222111111111111111111111", "positions_angstrom": [[7.582, 6.224, 10.406], [4.009, 0.845, 5.841], [1.128, 1.124, 11.784], [4.506, 9.771, 5.956], [3.148, 3.468, 6.308], [2.521, 4.906, 6.905], [3.709, 5.028, 9.818], [9.184, 2.959, 9.306], [5.676, 7.77, 11.466], [9.928, 5.282, 11.409], [7.087, 1.974, 12.695], [10.059, 9.426, 12.943], [1.368, 6.69, 12.317], [8.64, 7.201, 12.545], [5.517, 1.658, 12.332], [4.399, 2.02, 8.201], [7.486, 9.611, 6.147], [4.093, 2.075, 9.835], [2.459, 2.449, 15.805], [3.225, 0.811, 10.437], [7.598, 9.5, 11.999], [7.993, 0.663, 6.006], [10.472, 0.589, 6.391], [8.596, 8.468, 5.733], [6.109, 9.37, 11.427], [5.267, 5.238, 10.225], [9.773, 7.464, 6.289], [3.448, 8.718, 5.245], [9.188, 4.302, 8.418], [2.416, 0.102, 11.664], [3.411, 1.947, 6.904], [8.44, 5.83, 11.714], [0.634, 7.739, 5.4], [0.512, 2.603, 11.564], [2.069, 1.305, 7.562], [2.52, 8.986, 11.384], [0.294, 5.115, 14.128], [9.04, 8.731, 11.979], [0.59, 5.273, 12.591], [8.069, 3.041, 10.456], [2.666, 6.396, 6.197], [0.243, 10.16, 8.786], [9.356, 8.607, 10.376], [3.324, 3.488, 10.174], [1.4, 3.859, 12.14], [9.349, 5.873, 6.216], [5.911, 9.823, 9.884], [2.046, 7.448, 11.059], [1.168, 7.687, 9.745], [8.902, 1.745, 8.284], [5.428, 2.059, 10.734], [9.834, 4.478, 6.93], [3.108, 6.306, 10.613], [8.106, 3.037, 12.081], [0.135, 2.765, 10.009], [1.863, 9.152, 7.085], [10.144, 7.732, 7.866], [6.03, 9.548, 5.374], [9.42, 3.087, 6.125], [0.948, 4.583, 7.079], [9.185, 1.55, 6.684], [3.348, 5.159, 8.262], [6.029, 6.662, 10.277], [7.209, 9.273, 7.71], [2.166, 7.961, 5.971], [5.299, 10.464, 12.328], [10.45, 8.587, 9.198], [7.761, 4.585, 12.551], [1.078, 0.036, 7.446], [4.611, 9.432, 7.554], [5.838, 8.989, 8.508], [5.655, 7.423, 8.897], [9.325, 1.076, 20.332], [6.422, 6.33, 18.79], [2.648, 4.256, 24.561], [9.664, 0.711, 17.277], [4.377, 10.117, 19.884], [5.087, 0.746, 24.611], [5.719, 6.782, 16.72], [8.486, 2.489, 15.661], [2.683, 2.509, 22.604], [1.624, 4.278, 21.003], [2.647, 0.756, 24.558], [7.9, 7.75, 24.562], [1.574, 0.544, 20.757], [6.524, 4.25, 23.088], [1.276, 4.252, 23.086], [9.193, 5.999, 24.186], [2.52, 9.836, 15.915], [7.921, 2.524, 20.53], [6.75, 7.794, 20.983], [5.822, 4.264, 18.557], [10.639, 2.865, 18.585], [5.09, 4.248, 24.612], [6.524, 0.748, 23.089], [10.337, 0.751, 24.614], [7.764, 10.222, 15.548], [2.685, 9.5, 22.604], [7.242, 9.52, 18.96], [10.34, 4.25, 24.611], [9.212, 7.666, 20.519], [2.673, 0.083, 13.292], [10.656, 2.503, 22.796], [10.139, 9.507, 19.198], [7.876, 7.359, 16.548], [9.191, 9.498, 24.187], [10.661, 9.504, 22.798], [5.408, 2.498, 22.798], [8.434, 9.61, 20.469], [1.399, 7.675, 20.92], [7.934, 6.001, 22.602], [10.659, 6.001, 22.792], [4.536, 2.784, 17.852], [10.706, 4.452, 19.621], [11.141, 7.344, 16.905], [7.934, 6.101, 20.387], [9.19, 2.5, 24.188], [5.409, 9.497, 22.796], [7.936, 9.495, 22.605], [7.899, 4.252, 24.558], [2.649, 7.749, 24.555], [2.535, 7.823, 16.772], [2.685, 5.997, 22.599], [5.535, 8.559, 19.454], [4.188, 4.725, 19.671], [5.41, 5.998, 22.795], [1.273, 0.754, 23.088], [6.794, 0.898, 20.995], [1.561, 5.909, 18.99], [6.609, 4.231, 20.754], [10.74, 7.588, 18.991], [10.89, 0.899, 19.014], [10.341, 7.749, 24.608], [2.334, 1.123, 18.257], [1.276, 7.75, 23.083], [6.528, 7.748, 23.088], [3.94, 5.998, 24.184], [3.939, 2.5, 24.187], [5.089, 7.748, 24.612], [2.901, 5.93, 20.497], [3.941, 9.497, 24.186], [7.933, 2.499, 22.606], [7.896, 0.749, 24.558], [2.659, 9.29, 20.444], [3.996, 7.617, 20.473], [7.901, 1.273, 16.914], [6.006, 7.905, 14.894], [2.103, 8.655, 18.588], [6.147, 4.841, 16.66], [4.517, 2.376, 13.3], [10.641, 0.76, 14.612], [3.781, 9.55, 14.491], [4.749, 8.324, 17.599], [9.14, 4.27, 20.802], [7.83, 8.421, 15.005], [9.634, 2.575, 12.488], [9.293, 5.03, 16.195], [3.567, 1.451, 16.898], [3.882, 2.142, 20.449], [3.42, 4.407, 14.461], [7.409, 2.914, 18.573], [3.1, 7.843, 14.472], [9.408, 5.877, 18.799], [3.756, 6.235, 16.456]]}, "run_times": ["melt and quench of 2 cells with the learned potential PET-MAD, 64 runs (164 atoms): 2,436 to 5,922 s each on 4 vCPUs (AMD EPYC, Intel Xeon).", "r²SCAN relaxation, 127 runs (164 atoms): 134 to 1,048 s each on 16 vCPUs (AMD EPYC, Intel Xeon).", "HSE06 single point, 4 runs (164 atoms): 400 to 877 s each on 16 vCPUs (AMD EPYC, Intel Xeon)."]}